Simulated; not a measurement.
{"formula": "LiSr2TcH6", "space_group": "P-3m1", "property": "electric field gradients and quadrupole couplings", "method": {"name": "r²SCAN", "program": "dft", "known_error": "In our tests on 74 crystals, 83 quadrupole couplings of various elements lay typically 10% from the measured ones, and within 25% four times in five, though small ones can be far off."}, "notes": ["The gradients are for atoms at rest. Vzz is the tensor's principal value of largest size. A coupling is the size of eQVzz/h, for the isotope's tabulated quadrupole moment Q (Stone, IAEA, INDC(NDS)-0833, 2021).", "Our tests had no ²H.", "The remaining notes are on the crystal's structure and ground state.", "The gap in r²SCAN is typically 20 to 30% too narrow, by our tests."], "caution": "The crystal's structure or ground state is in some doubt; see the notes after the results.", "structure": {"cell": {"a": 5.345, "c": 4.859}, "sites": [["Li", "1a", 0, 0, 0], ["Sr", "2d", "1/3", "2/3", 0.2805], ["Tc", "1b", 0, 0, 0.5], ["H", "6i", 0.1575, 0.8425, 0.7201]], "relaxed_in": "r²SCAN", "starting_structure": "a calculated one from the Alexandria database"}, "values": {"sites": {"Li": {"Vzz_1e21_V_per_m2": -0.32, "asymmetry": 0.0, "Vzz_axis": "along c", "isotope": "7Li", "quadrupole_coupling_size_MHz": 0.305, "highest_NQR_line_MHz": 0.153}, "Sr": {"Vzz_1e21_V_per_m2": 9.45, "asymmetry": 0.0, "isotope": "87Sr", "quadrupole_coupling_size_MHz": 69.7, "highest_NQR_line_MHz": 11.6}, "Tc": {"Vzz_1e21_V_per_m2": 0.46, "asymmetry": 0.0, "isotope": "99Tc", "quadrupole_coupling_size_MHz": 1.45, "highest_NQR_line_MHz": 0.241}, "H": {"Vzz_1e21_V_per_m2": 0.69, "asymmetry": 0.06, "isotope": "2H", "quadrupole_coupling_size_MHz": 0.048, "highest_NQR_line_MHz": 0.036}}}, "ground_state": {"method": "r²SCAN", "program": "dft", "energy_above_hull_meV_per_atom": 36, "magnetic_order": "none"}, "notes_on_the_results": {"notes": ["The remaining notes are on the crystal's structure and ground state.", "The crystal lies 36 meV per atom above another structure of this formula, one from our own calculations in space group Fm-3m."]}, "run_times": {"this_property": ["r²SCAN single point with electric field gradients (10 atoms, 384 k-points): 10 s on 4 vCPUs (Intel Xeon)."]}}